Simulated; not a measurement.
{"formula": "Cs2NaFeCl6", "space_group": "Fm-3m", "property": "relaxed structure and ground state", "method": {"name": "optB88-vdW", "program": "VASP 6.6.1", "in_general": "The crystal is relaxed with density functional theory in VASP, a plane-wave PAW code, using optB88-vdW, a nonlocal van der Waals functional, with spin. DFT starts from a learned potential's guess (PET-MAD or PET-OMat) where that lies near the starting structure, and from the starting structure too where the guess goes far. A few collinear magnetic orders are tried wherever a moment survives, and the relaxation keeps the starting symmetry unless such an order lowers it. All this is at 0 K, for perfectly ordered crystals, without zero-point energy, spin–orbit coupling or a Hubbard U. VASP gives the energies, forces and stresses, and our own optimiser moves the atoms and the cell, with the stress corrected for the finite cutoff.", "caveats": ["This functional's exchange is a GGA's, which makes a magnetic insulator's gap far too narrow, or closes it. In our test rev-vdW-DF2 gave NiCl₂ 1.0 eV, where HSE06 gave 4.2."]}, "notes": ["This functional's exchange is a GGA's, which makes a magnetic insulator's gap far too narrow, or closes it. In our test rev-vdW-DF2 gave NiCl₂ 1.0 eV, where HSE06 gave 4.2."], "structure": {"cell": {"a": 10.312}, "sites": [["Cs", "8c", 0.25, 0.25, 0.25], ["Na", "4a", 0, 0, 0], ["Fe", "4b", 0.5, 0.5, 0.5], ["Cl", "24e", 0.2663, 0, 0]], "relaxed_in": "optB88-vdW", "starting_structure": "a measured one from the Crystallography Open Database", "before_relaxation": {"space_group": "Fm-3m", "cell": {"a": 10.34}, "sites": [["Cs", "8c", 0.25, 0.25, 0.25], ["Na", "4a", 0, 0, 0], ["Fe", "4b", 0.5, 0.5, 0.5], ["Cl", "24e", 0.2696, 0, 0]]}}, "values": {"volume_Å3_per_atom": 27.42, "density_g_per_cm3": 3.38, "formation_energy_eV_per_atom": -1.784, "band_gap_eV": 0.77, "least_direct_gap_eV": 0.77, "magnetic_order": "antiferromagnetic", "net_spin_moment_μB_per_formula_unit": 0.0, "largest_atomic_spin_moment_μB": 3.84}, "measured": ["Measured at 300 K: a = 10.340 Å (Wei et al., Journal of Materials Chemistry C, 2017; COD 7236989). The relaxed volume is 0.8% smaller. In the measured cell, the relaxed fractional coordinates put every atom within 0.04 Å of its measured place."], "notes_on_the_results": {"notes": ["Relaxed Cs₂NaFeCl₆: space group Fm-3m, 10 atoms in the primitive cell, 27.42 Å³ per atom, 3.38 g/cm³", "Neighbours: Cs has 12 Cl at 3.65 Å [CsCl₁₂ cuboctahedron]. Na has 6 Cl at 2.75 Å [NaCl₆ octahedron]. Fe has 6 Cl at 2.41 Å [FeCl₆ octahedron]. Cl has 1 Fe at 2.41 Å, 1 Na at 2.75 Å and 4 Cs at 3.65 Å.", "Formation energy: −1.784 eV per atom, from bcc Cs (space group Im-3m), bcc Na (space group Im-3m), ferromagnetic bcc Fe (space group Im-3m) and Cl₂ molecules.", "Magnetism: antiferromagnetic, with no net moment. Spins are opposed in 2/3 of the Fe–Fe pairs at 7.29 Å and in none at 10.31 Å. The spins form alternating (100) layers, 5.2 Å apart. The moments within atomic spheres, whose radii are about 0.4 of each atom's shortest bond and so grow with it, are Fe ±3.84, Cl ±0.12 μB. With these spins parallel, the net moment is 5.00 μB per formula unit, which counts the spin outside the spheres too.", "This is the lowest state found from four collinear starts. On the structure relaxed from parallel spins, rougher runs with fewer k-points give the states these energies in meV per Fe, by the share of Fe–Fe pairs that are opposed: this order (2/3 at 7.29 Å), −11.0; half at 7.29 Å, −8.3; parallel, 0; no moments, +1216. With the full k-points, and relaxed only where that promised a gain, this state lies 10.8 meV per Fe below parallel spins. Relaxing this order promised next to no gain, so its structure is the one to which the parallel start relaxed. In the list, the state at +1216 is a metal.", "Band gap (optB88-vdW): 0.77 eV, direct. That is in the zone of the magnetic cell, which is twice as large as the crystal's primitive cell and folds its bands."]}, "run_times": {"this_calculation": ["VASP, optB88-vdW single point, 5 runs (10 atoms): from 26 s (3×3×3 k-mesh, light settings) to 1.9 min (4×4×4 k-mesh, spin-polarised) on 16 vCPUs, summing to 4.4 min.", "VASP, optB88-vdW single point, 3 runs (20 atoms, 32 k-points, spin-polarised): from 97 s (light settings) to 4.1 min on 32 vCPUs (AMD EPYC), summing to 9.3 min.", "The learned potential PET-OMat, finite-difference Hessian to precondition DFT's relaxation (10 atoms): 11 s on 4 vCPUs (AMD EPYC).", "VASP, optB88-vdW relaxation (10 atoms, 4×4×4 k-mesh, spin-polarised, 4 steps): 4.9 min on 16 vCPUs (Intel Xeon).", "VASP, optB88-vdW single point with band energies (20 atoms, 32 k-points, bands at 61 k-points, spin-polarised): 12 min on 32 vCPUs (AMD EPYC).", "Together these used 14 vCPU-hours."]}}